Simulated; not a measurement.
{"formula": "Hf2SnC", "space_group": "P6_3/mmc", "property": "relaxed structure and ground state", "method": {"name": "PBEsol", "program": "dft", "in_general": "The crystal is relaxed with density functional theory in a plane-wave PAW code, using PBEsol, a GGA functional, with spin. DFT starts from a learned potential's guess (PET-MAD or PET-OMat) where that lies near the starting structure, and from the starting structure too where the guess goes far. A few collinear magnetic orders are tried wherever a moment survives, and the relaxation keeps the starting symmetry unless such an order lowers it. All this is at 0 K, for perfectly ordered crystals, without zero-point energy, spin–orbit coupling, a Hubbard U or long-range dispersion forces."}, "structure": {"cell": {"a": 3.297, "c": 14.403}, "sites": [["Hf", "4f", "1/3", "2/3", 0.5851], ["Sn", "2c", "1/3", "2/3", 0.25], ["C", "2a", 0, 0, 0]], "relaxed_in": "PBEsol", "starting_structure": "a calculated one from the Materials Project", "before_relaxation": {"space_group": "P6_3/mmc", "cell": {"a": 3.327, "c": 14.416}, "sites": [["Hf", "4f", "1/3", "2/3", 0.5844], ["Sn", "2c", "1/3", "2/3", 0.25], ["C", "2a", 0, 0, 0]]}}, "values": {"volume_Å3_per_atom": 16.95, "density_g_per_cm3": 11.95, "formation_energy_eV_per_atom": -0.837, "band_gap_eV": 0.0, "magnetic_order": "none"}, "notes_on_the_results": {"notes": ["Relaxed Hf₂SnC: space group P6_3/mmc, 8 atoms in the primitive cell, 16.95 Å³ per atom, 11.95 g/cm³", "Neighbours: Hf has 3 C at 2.26 Å, 3 Sn at 3.04 Å and 9 Hf (3 at 3.10 and 6 at 3.30 Å). Sn has 6 Hf at 3.04 Å and 6 Sn at 3.30 Å [anticuboctahedron]. C has 6 Hf at 2.26 Å [CHf₆ octahedron, angles 87 to 93°].", "Formation energy: −0.837 eV per atom, from hcp Hf (space group P6_3/mmc), white Sn (space group I4_1/amd; PBEsol puts this form 26 meV per atom lower than grey Sn) and graphite (space group P6_3/mmc).", "Magnetism: no moments. No lower state came from starting with parallel spins.", "Band gap (PBEsol): none, so it is a metal. The density of states at the Fermi level, averaged over about 0.1 eV, is 0.39 per eV per atom."]}, "run_times": {"this_calculation": ["PBEsol single point, 5 runs (8 atoms): from 4 s (98 k-points, spin-polarised) to 8 s (900 k-points) on 4 vCPUs (AMD EPYC), summing to 26 s.", "PBEsol relaxation, 2 runs (8 atoms, 5 steps): 7 s (363 k-points) and 13 s (900 k-points) on 4 vCPUs (AMD EPYC).", "PBEsol single point with band energies (8 atoms, 432 k-points, bands at 150 k-points): 10 s on 4 vCPUs (AMD EPYC).", "Together these used 3.7 vCPU-minutes."]}}